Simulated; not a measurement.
{"step": "CH3CH2CHC* → CH3CHCHC* + H*", "face": "ScSi(010)", "about": "Part of a network of reactions for the thermal atomic layer deposition of ScSi on itself. The slab was cut from the crystal at rev-vdW-DF2's lattice (a = 3.975, b = 9.870, c = 3.658 Å), and is 7.6 Å thick, with its lowest 50% of atoms held and Sc and Si outermost. In rev-vdW-DF2 it had the lowest surface energy of 26 endings of 9 low-index faces that aren't polar, each in its smallest cell, at chemical potentials midway between those of the film's equilibria with its two neighbouring solids. In rev-vdW-DF2's tests of this slab with Cl, CO and an adatom, a finer k-mesh than the energies' moved an energy of adsorption by up to 0.01 eV (0.6%), a wider cell (where the site was the same) by 0.007 eV (0.3%), and more held layers by 0.02 eV (1.1%), where the percentages are of those energies' mean size. Its low work function can bring the program's warning of density in the vacuum, but 7.5 Å more vacuum moved the energies of HN(CH₃)₂, CH₃ and Br by at most 0.001 eV (0.1% of their binding).", "method": "Plane-wave PAW DFT in our DFT code. rev-vdW-DF2 made the structures and vibrations, from starts that learned potentials proposed, and r²SCAN+rVV10, optB88-vdW and RPBE are single points on those structures. optB88-vdW is close kin to rev-vdW-DF2, so their agreement shows little, and RPBE has no dispersion, so it binds large fragments too weakly. A star marks what is adsorbed. Each fragment is alone in its cell on a clean face, where a film that grows is crowded and rough. Energies are electronic, with no zero-point energy unless they say so. The slab is Sc32Si32, with its lowest 32 atoms held, in a cell of 1.16 nm² by 25 Å, with a dipole correction. Its k-mesh is 2×2 shifted for structures and 3×3 for energies, which are extrapolated from a Gaussian smearing of 0.2 eV. Each energy had a search for lower electronic states. rev-vdW-DF2's also tested for a magnet, and the other methods have spin only where it found one. Wavenumbers are with the slab held still, so by the reduced mass the stretch of a bond to one of its atoms is too low, by up to about half where that atom is much the lighter. Reactants and products are each at their lowest found, and apart, from runs that aren't among those timed here. Atoms count as bonded within 1.22 times the sum of their covalent radii plus 0.1 Å, and hollows of different stacking aren't told apart.", "search": "The learned potential PET-MAD began 18 scans and 40 guesses with the bonds half made, and refined the lowest, which it also tried at 24 other places. Another learned potential climbed from 32 copies of the lowest tops. DFT tried 4 of the lowest paths, and a lower one may exist. Moves between sites and conformers are taken to be faster than the step. One calculator jumped between all these structures, which is the likely cause of any warning on its trajectory's energy.", "known_errors": ["Against 15 barriers of small molecules on Ru, Rh, Ir and NiAl, derived from measurements (three are those of functionals that match molecular beams, one of them RPBE), the mean absolute error was 0.41 eV (46% of the mean size) in rev-vdW-DF2, 0.50 (55%) in r²SCAN+rVV10, 0.35 (39%) in optB88-vdW and 0.16 (18%) in RPBE. On average rev-vdW-DF2 put the 7 from the gas 0.56 eV (77%) too low, the 5 splittings on the surface 0.29 eV (31%) too low and the 3 recombinations 0.28 eV (22%) too high. In rev-vdW-DF2, 29 differences between them of over 0.2 eV (0.87 on average) were 58% off, and 86% had the right sign. So rev-vdW-DF2 missed our pass mark (0.2 eV and 25%, with differences under 50% off and 85% right in sign). RPBE met it. Trends between faces are barely tested. No measured case had a halogen, a precursor or a large ligand, or was on Mo or a silicide.", "A random 162 steps were searched again on PET-MAD alone, about three times as hard and from another seed. In rev-vdW-DF2 its top was over 0.1 eV lower (about 14% of a typical barrier) in 24, and that much higher in 11. Only 10 of the lower ones were converged saddles that lead to the products, and those were at most 0.5 eV lower.", "As a test of the program alone, VASP made r²SCAN+rVV10 single points on the same structures for 1099 steps of smaller fragments without spin. Its barriers differed from our DFT code's by a mean 0.004 eV (0.6% of their mean size), and by at most 0.03."], "outcome": "The top is a saddle that was converged on DFT's forces, with a negative curvature along its mode. DFT relaxations from its two sides gave the structures before and after it. Those could stop at 0.05 eV/Å, so either may be a shelf and no true minimum.", "top_above_the_reactants_eV": {"rev-vdW-DF2": 0.83, "r²SCAN+rVV10": 0.89, "optB88-vdW": 0.82, "RPBE": 0.86, "range": "0.07 eV, 8% of their mean size (0.07 eV without RPBE)"}, "reaction_energy_eV": {"rev-vdW-DF2": -0.03, "r²SCAN+rVV10": -0.02, "optB88-vdW": -0.07, "RPBE": -0.03, "range": "0.05 eV, of values near zero (0.05 eV without RPBE)", "signs": "too near zero to tell"}, "rates": {"about": "By transition-state theory, at kT/h over the highest in free energy of the top and the two sides, with no tunnelling, diffusion or count of equivalent paths. Where two fragments meet, a constant is per site, and is to be multiplied by both coverages. The adsorbate's atoms vibrate harmonically on a rigid slab, with imaginary modes and those under 50 cm⁻¹ raised to that, which understates the entropy of what is loosely bound.", "°C": [200, 300, 400], "forward": {"rev-vdW-DF2_zero_point_change_to_the_top_eV": -0.15, "rev-vdW-DF2_prefactor_over_the_top_at_300_°C_per_s": "7.0e+12", "log10_rate_constant_per_s": {"rev-vdW-DF2": [5.6, 6.9, 7.9], "r²SCAN+rVV10": [4.9, 6.3, 7.4], "optB88-vdW": [5.7, 7.0, 7.9], "RPBE": [5.2, 6.6, 7.6], "range": [0.8, 0.7, 0.5], "range_without_RPBE": [0.8, 0.7, 0.5]}}, "backward": {"rev-vdW-DF2_zero_point_change_to_the_top_eV": -0.01, "rev-vdW-DF2_prefactor_over_the_top_at_300_°C_per_s": "5.4e+12", "log10_rate_constant_per_s": {"rev-vdW-DF2": [3.7, 5.3, 6.4], "r²SCAN+rVV10": [3.1, 4.8, 6.0], "optB88-vdW": [3.3, 5.0, 6.1], "RPBE": [3.3, 5.0, 6.2], "range": [0.6, 0.5, 0.4], "range_without_RPBE": [0.6, 0.5, 0.4]}}}, "in_rev-vdW-DF2": {"apart": {"CH3CH2CHC*": "C to 3 Sc and 1 Si; C to 2 Sc; H to 1 Sc (×2); C to 1 Sc", "CH3CHCHC*": "C to 3 Sc and 1 Si; C to 2 Sc; H to 1 Sc; C to 1 Sc", "H*": "H to 2 Sc"}, "along_the_path": {"before": {"eV_against_the_top_on_the_structures_mesh": -0.84, "parting_C4–H5_Å": 1.14, "bonded": "C to 3 Sc and 1 Si; C to 2 Sc; H to 1 Sc (×2); C to 1 Sc"}, "top": {"eV_against_the_top_on_the_structures_mesh": 0.0, "parting_C4–H5_Å": 1.8, "bonded": "C to 3 Sc and 1 Si; C to 2 Sc; H to 1 Sc (×2); C to 1 Sc"}, "after": {"eV_against_the_top_on_the_structures_mesh": -0.66, "parting_C4–H5_Å": 2.93, "bonded": "C to 2 Sc and 1 Si; C to 2 Sc; C to 1 Sc; H to 2 Sc"}}, "at_the_top": {"bonds_to_the_slab_Å": {"C1–Si(s)": [1.86], "C1–Sc(s)": [2.42, 2.47, 2.82], "C2–Sc(s)": [2.47, 2.77], "H3–Sc(s)": [2.28], "C4–Sc(s)": [2.57], "H5–Sc(s)": [1.91]}, "own_bonds_Å": {"C1–C2": 1.46, "C2–C4": 1.42, "C4–C7": 1.51}, "bader_charge_e": -2.23, "bader_charges_e": {"C1": -1.49, "C2": -0.22, "C4": -0.07, "C7": 0.04}, "work_function_eV": {"clean": 2.93, "with_it": 3.15}, "d_band_centre_of_the_bonded_atoms_when_clean_eV": 1.38, "largest_move_of_a_slab_atom_Å": 0.46, "wavenumbers_cm-1": "790i 75 99 151 172 191 281 345 350 455 569 633 713 898 978 1035 1074 1077 1212 1289 1355 1356 1412 1438 1450 2597 2923 2979 3012 3026", "structure_Å": "C1 0.00 0.00 0.97; C2 0.95 -0.69 1.84; H3 0.84 -1.79 2.10; C4 1.94 -0.09 2.64; H5 3.42 0.52 1.80; H6 1.79 0.98 2.86; C7 2.65 -0.88 3.71; H8 2.90 -1.89 3.35; H9 3.59 -0.40 4.02; H10 2.01 -0.99 4.60; Si(s) 0.17 -0.23 -0.87; Sc(s) -0.06 2.25 0.10; Sc(s) 2.70 -0.18 0.18; Sc(s) -2.30 -0.24 0.11; Sc(s) 0.38 -2.74 0.07"}}, "run_times": ["a search for a fragment's poses with the learned potential PET-MAD (74 atoms): 533 s on 16 vCPUs (AMD EPYC).", "a search for a step's saddles with the learned potential PET-MAD (74 atoms): 1,498 s on 16 vCPUs (Intel Xeon).", "rev-vdW-DF2 search for a saddle and its ends in our DFT code, with the learned potential PET-MAD choosing the steps, 2 runs (74 atoms): 321 to 904 s each on 16 vCPUs (AMD EPYC).", "rev-vdW-DF2 relaxation of a slab in our DFT code (64 atoms): 66 s on 16 vCPUs (Intel Xeon).", "rev-vdW-DF2 single point on a slab in our DFT code, with a search for lower electronic states, 3 runs (64 to 74 atoms): 26 to 242 s each on 16 vCPUs (AMD EPYC, Intel Xeon).", "r²SCAN+rVV10 single point on a slab in our DFT code, with a search for lower electronic states, 2 runs (64 to 74 atoms): 99 to 109 s each on 16 vCPUs (AMD EPYC).", "optB88-vdW single point on a slab in our DFT code, with a search for lower electronic states, 2 runs (64 to 74 atoms): 34 to 61 s each on 16 vCPUs (AMD EPYC, Intel Xeon).", "RPBE single point on a slab in our DFT code, with a search for lower electronic states, 2 runs (64 to 74 atoms): 38 to 48 s each on 16 vCPUs (AMD EPYC, Intel Xeon).", "searches for saddles and their ends with a learned potential, and not DFT (74 atoms): 23 s on one shared H100.", "rev-vdW-DF2 force constants of an adsorbate by finite differences in our DFT code, 2 runs (74 atoms): 441 to 494 s each on 16 vCPUs (AMD EPYC)."]}